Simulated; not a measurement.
{"formula": "Mo3SeBr7", "space_group": "P3m1", "property": "orbital make-up of the electronic states", "method": {"name": "r²SCAN+U+rVV10 (U = 2.7 eV on Mo), with Löwdin's projections of the states", "program": "our DFT code", "known_error": "In our tests on eleven compounds of Cr to Ni, VASP's U, which acts on other orbitals than our DFT code's, gave the d states 1 to 9 points more of the valence edge, in one made the lowest empty state another band's, and moved the d states' centre up by up to 0.4 eV and the anion's p down by up to 0.6 in the five where those were compared, while another choice of orbitals often changes a share by 10 to 60% of itself."}, "notes": ["Our DFT code projects the states on free atoms' orbitals, made orthogonal by Löwdin's method, and our own script averages over energy, so counts and shares are approximate.", "A shell's centre is the mean energy of the middle 80% of its filled states, over all its element's atoms, and its marks are the means around their 10% and 90% points. Its count includes its share of the bonds, so a formally empty shell has one too.", "Energies are from the valence-band top, and states are counted down to −17 eV. A shell may have gaps between its marks, so its centre is a mean and needn't be a level. Weight in a distant band can pull a mark far out, and the centre too.", "The U lowers the filled states of the shell that it acts on and raises the empty ones, so these figures depend on its size.", "The shares of the highest filled and the lowest empty state are means over any states that are degenerate with them. Those within 0.3 eV can differ, since a flatter band nearby can outweigh that state.", "The rest of the states lies in shells that aren't named, such as most elements' outer s, or in no orbital, as between the atoms. Most metals' empty p shells aren't projected on, so their neighbours' counts and shares take in part of that weight.", "These states are calculated without spin–orbit coupling, which would split Br 4p and Se 4p.", "The remaining notes are on the crystal's structure and ground state.", "r²SCAN+U+rVV10 can choose the wrong magnetic order, or give one to a crystal that really has none."], "caution": "The crystal's structure or ground state is in some doubt; see the notes after the results.", "values": {"filled_shells": {"Mo 4d": {"electrons_per_atom": 4.7, "centre_eV": -2.82, "lower_mark_eV": -5.6, "upper_mark_eV": -0.8}, "Se 4p": {"electrons_per_atom": 4.4, "centre_eV": -1.9, "lower_mark_eV": -4.0, "upper_mark_eV": -0.5}, "Br 4p": {"electrons_per_atom": 5.3, "centre_eV": -2.62, "lower_mark_eV": -4.3, "upper_mark_eV": -0.9}}, "shares_within_0.3_eV_of_the_valence_band_top_percent": {"Br 4p": 45, "Mo 4d": 33, "Se 4p": 19, "the rest": 3}, "shares_within_0.3_eV_of_the_conduction_band_bottom_percent": {"Mo 4d": 58, "Br 4p": 22, "Se 4p": 13, "the rest": 8}, "shares_of_the_highest_filled_state_percent": {"Br 4p": 42, "Mo 4d": 37, "Se 4p": 19, "the rest": 3}, "shares_of_the_lowest_empty_state_percent": {"Mo 4d": 60, "Br 4p": 21, "Se 4p": 10, "the rest": 9}, "other_spins_edge_below_the_valence_band_top_eV": 0.66, "other_spins_edge_above_the_conduction_band_bottom_eV": 0.31, "top_and_bottom_have_opposite_spins": false}, "structure": {"cell": {"a": 7.632, "c": 6.128}, "sites": [["Mo", "3d", 0.1636, 0.8364, 0], ["Se", "1a", 0, 0, 0.2316], ["Br", "1b", "1/3", "2/3", 0.7426], ["Br", "3d", 0.4965, 0.5035, 0.2365], ["Br", "3d", 0.837, 0.163, 0.754]], "relaxed_in": "r²SCAN+U+rVV10 (U = 2.7 eV on Mo)", "starting_structure": "a calculated one, made by putting other elements into a structure from the Materials Project or the Crystallography Open Database and relaxing it with the learned potential PET-OMat"}, "ground_state": {"method": "r²SCAN+U+rVV10", "program": "our DFT code", "energy_above_hull_meV_per_atom": 11, "magnetic_order": "ferromagnetic", "kind_of_order_is_decided_in_this_method": false}, "notes_on_the_results": {"notes": ["The remaining notes are on the crystal's structure and ground state.", "The crystal's relaxation moved far from the starting structure.", "The magnetic order is undecided, since the runs disagree on how the lowest states rank.", "A U works against bonds between atoms of Mo or W, and favours moments in their place. In this crystal, atoms of Mo or W have moments, and their polyhedra share edges or faces. Not all such neighbours really bond. But if these do, their moments, their couplings and the gap may be false, and a form with shorter bonds may be more stable.", "The gap in r²SCAN+U+rVV10 may be too narrow, but a U on Mo or W can also open a gap in a crystal that is really a metal."]}, "run_times": {"this_property": ["Our DFT code, r²SCAN+U+rVV10 single point with density of states (11 atoms, 4×4×4 k-mesh, 9×9×9 k-mesh for the density of states, spin-polarised): 83 s on 16 vCPUs (Intel Xeon)."]}}